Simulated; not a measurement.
{"formula": "TaV2Rh", "space_group": "Ama2", "property": "Bader charges", "method": {"name": "r²SCAN, with Bader's analysis of the density", "program": "our DFT code", "known_error": "In our tests on over 100 crystals, our DFT code's and VASP's mean charges of an element differed by 0.01 e in the median, and by about 0.3 e at most, in perchlorates, where our DFT code's match a calculation with all the electrons."}, "notes": ["A Bader charge is not an oxidation state: in a salt it's usually smaller, and in an alloy it also counts how the atoms share the space.", "Our own script averages the atoms' charges, and gives any maximum of the density on a bond between two like atoms of a non-metal or metalloid to those atoms.", "Electrons between the atoms, as in an electride, count as an atom's unless the density has a maximum there.", "The values leave out spin–orbit coupling."], "values": {"mean_charges_e": {"Ta": 0.54, "V": 0.71, "Rh": -1.96}, "mean_basin_volumes_Å3": {"Ta": 15.5, "V": 11.2, "Rh": 20.7}}, "structure": {"cell": {"a": 4.86, "b": 6.95, "c": 6.932}, "sites": [["Ta", "4b", 0.25, 0.1289, 0], ["V", "4a", 0, 0, 0.3777], ["V", "4b", 0.25, 0.3785, 0.2488], ["Rh", "4b", 0.25, 0.2472, 0.6246]], "relaxed_in": "r²SCAN", "starting_structure": "a calculated one from the Open Quantum Materials Database"}, "ground_state": {"method": "r²SCAN", "program": "our DFT code", "energy_above_hull_meV_per_atom": 38, "magnetic_order": "none"}, "run_times": {"this_property": ["Our DFT code, r²SCAN single point with Bader charges (8 atoms, 700 k-points): 76 s on 4 vCPUs (AMD EPYC)."]}}